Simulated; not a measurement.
{"property": "XPS core-level shifts at a defect", "host": "β-Ga₂O₃", "formula": "Ga2O3", "space_group": "C2/m", "defect": "Ge on a site of Ga next to In on a site of Ga", "symbol": "Ge_Ga–In_Ga(+1)", "charge": 1, "series": ["Core-level shifts of Ge in β-Ga₂O₃", "Core-level shifts of In in β-Ga₂O₃", "Core-level shifts of the host's atoms around a guest on a site of Ga next to In on a site of Ga in β-Ga₂O₃"], "method": "Every value is calculated by DFT, and not measured, in the plane-wave PAW program VASP 6.6.1. The cell has 170 sites, on a lattice from r²SCAN in our DFT code, with one mean-value k-point, a cutoff of 410 eV, a finer grid for the density than usual and the PAW files Ga_d_GW, Ge_d_GW, In_d and O. The start is the lowest state of this charge in an earlier search of many sites, shapes and spins, in r²SCAN and HSE06. Its relaxation is in the meta-GGA r²SCAN, as a closed shell. That state's bonds, charges and core levels are used to choose at most three atoms, within 5.5 Å of the defect. On that structure, r²SCAN, the screened hybrid HSE06 and the GGA PBEsol give each one's binding energy as the difference of two total energies (ΔSCF), without and with a whole core hole. Its electron leaves the cell, the valence electrons relax, and the atoms and the other core electrons are held. The hole has no spin, and there is no spin–orbit coupling. Such an energy holds a constant of the PAW file, so only its shift is given, from a reference in the same supercell. Our own code aligns each cell with the perfect one by its far atoms' core levels, and takes out the potential of a charged defect's images, as Kumagai and Oba's point charges (Phys. Rev. B 89, 195205) in the crystal's calculated static permittivity. Bader charges are from critic2, with the smooth valence density summed in the whole density's basins, so they can differ from all-electron ones. The warm-ups start from neutral atoms' density, which in a charged cell draws a harmless warning from VASP's mixer (BRMIX).", "definitions": "A positive shift is to a higher binding energy. It's that between two peaks of one sample, with one Fermi level, in the limit of few defects. A defect that moves the Fermi level also moves all the peaks together, which isn't counted. A charged defect's own potential is counted, with no screening by free carriers or by a nearby defect of the other sign. The initial-state part is from the Kohn–Sham core level in the ground state, and the screening part is the rest, which is negative where the electrons screen the hole better than at the reference. The final state is the one that an SCF with a closed shell reached, and there are no satellites, widths or intensities. Few atoms lie beside a dilute defect, so a shift doesn't show that its peak could be seen. A small v is a vacancy.", "lab_check": "This method missed its lab check, whose mark was a mean miss of 25%. On 36 shifts of a host's atom with one or two known bonds changed, r²SCAN's mean miss was 0.63 eV, or 56% of the measured shifts' mean size (59% in HSE06 and 52% in PBEsol). Of the 34 that were measured at 0.3 eV or more, it gave 33 the right sign and 1 almost no shift, but it gave the smaller shift of Si–H in silicon the wrong sign. All are lines of O, C, Si, Ge or As, so no metal's line was checked, and none was measured at a lone defect in a bulk crystal. They are of the same bond at a surface, at an interface or in a film, where its strain, screening and charge differ. Our shift was too large in 13 of the 14 where our defect was charged (mostly O–H), and too small in 15 of the 22 where it was neutral. On 6 shifts between two forms of a guest, mostly in heavily doped or implanted samples, r²SCAN's mean miss was 2.55 eV (89%), with every sign right. Most of that miss is from two shifts in SiO₂ between forms of opposite charge, which it made about 2.5 times too large.", "known_error": "In our tests in r²SCAN, a cell about twice as large moved 35 shifts at 16 charged defects by a mean 0.02 eV (1.5% of their mean size) and at most 0.08, and 12 shifts at 6 neutral ones by a mean 0.04 eV (6%) and at most 0.15, at a deep defect in silicon. A cutoff of 600 eV with harder PAW files for the light elements moved 20 shifts by a mean 0.01 eV (0.7%). Like atoms' core levels in the perfect cells differ by up to 0.04 eV, and mostly by under 0.01, so a shift of under 0.1 eV means little. Searching 61 defects again, with three times the random moves, found a lower state at 7 of their 183 stable charges (4%).", "lines": [{"line": "Ge 2p", "atom": "Ge1", "which": "the defect's own Ge", "neighbours_in_r²SCAN": "4 O at 1.76 to 1.78 Å", "Bader_charge_in_r²SCAN_e": 2.45, "against": "the line of Ge_Ga(+1) in the same crystal", "shift_eV": {"r²SCAN": -0.01, "HSE06": -0.01, "PBEsol": -0.02}, "agreement_between_methods": "The three methods agree that it's within 0.1 eV of zero. They span 0.01 eV.", "parts_in_r²SCAN_eV": {"initial_state": -0.01, "screening": 0.0}, "alignment_and_images_included_in_r²SCAN_eV": 0.07, "reference_sites_in_r²SCAN": [{"neighbours": "4 O at 1.76 to 1.78 Å", "Bader_charge_e": 2.44}]}, {"line": "In 3d", "atom": "In2", "which": "the defect's own In", "neighbours_in_r²SCAN": "6 O at 2.08 to 2.19 Å", "Bader_charge_in_r²SCAN_e": 1.98, "against": "the line of In_Ga(0) in the same crystal", "shift_eV": {"r²SCAN": 0.43, "HSE06": 0.44, "PBEsol": 0.42}, "agreement_between_methods": "The three methods agree on the sign. They span 0.02 eV, or 5% of their mean size.", "parts_in_r²SCAN_eV": {"initial_state": 0.43, "screening": 0.0}, "alignment_and_images_included_in_r²SCAN_eV": 0.28, "reference_sites_in_r²SCAN": [{"neighbours": "6 O at 2.07 to 2.20 Å", "Bader_charge_e": 1.97}]}, {"line": "O 1s", "atom": "O3", "which": "the O whose bonds the defect changes most, or one of several such, which is on or near a site of its own, 1.8 Å from the nearest part of the defect", "neighbours_in_r²SCAN": "1 Ge at 1.76 Å, 1 Ga at 1.87 Å and 1 In at 2.13 Å", "Bader_charge_in_r²SCAN_e": -1.3, "against": "the line of O on the same kind of site in the perfect crystal", "shift_eV": {"r²SCAN": 1.03, "HSE06": 1.06, "PBEsol": 0.96}, "shift_from_the_mean_line_of_all_its_sites_eV": {"r²SCAN": 1.15, "HSE06": 1.19, "PBEsol": 1.07}, "agreement_between_methods": "The three methods agree on the sign. They span 0.10 eV, or 10% of their mean size.", "parts_in_r²SCAN_eV": {"initial_state": 1.01, "screening": 0.02}, "alignment_and_images_included_in_r²SCAN_eV": 0.36, "reference_sites_in_r²SCAN": [{"share": 0.33, "neighbours": "4 Ga at 1.87 to 2.08 Å", "Bader_charge_e": -1.31, "shift_from_the_mean_eV": 0.1}, {"is_this_atom's": true, "share": 0.33, "neighbours": "3 Ga at 1.84 to 1.94 Å", "Bader_charge_e": -1.3, "shift_from_the_mean_eV": 0.12}, {"share": 0.33, "neighbours": "3 Ga at 1.84 to 1.94 Å", "Bader_charge_e": -1.3, "shift_from_the_mean_eV": -0.22}]}], "structure_in_r²SCAN": {"shape": "One Ge lies on a 4-fold site of Ga, with 4 O at 1.76 to 1.78 Å. One In lies on a 6-fold site of Ga, with 6 O at 2.08 to 2.19 Å. Those two atoms are 3.42 Å apart. The site of Ga that holds Ge is of kind 1 of 2, which has 4 O at 1.84 to 1.87 Å in the perfect crystal. The site of Ga that holds In is of kind 2 of 2, which has 6 O at 1.94 to 2.07 Å in the perfect crystal.", "largest_force_eV_per_Å": 0.03, "triplet_above_the_closed_shell_at_this_structure_and_k_point_eV": 3.57, "nearest_and_most_shifted_atoms": {"columns": "atom, x, y and z (Å from the defect's middle), Bader charge (e), and initial-state shift (eV; Ga 2p, Ge 2p, In 3d and O 1s) from its own site in the perfect crystal, or for one of the defect's own atoms from its reference", "rows": ["Ge1 -1.494 0.775 -0.313 +2.45 -0.01", "In2 1.494 -0.775 0.313 +1.98 +0.43", "O3 -0.606 -0.720 -0.059 -1.30 +1.01", "O4 -1.916 0.762 -2.020 -1.29 +1.06", "O5 -0.493 2.208 -0.020 -1.29 +1.07", "O6 -2.730 0.766 0.963 -1.30 +0.84", "O7 1.864 -2.437 -0.886 -1.29 +0.21", "O8 1.864 0.894 -0.889 -1.29 +0.27", "O9 3.495 -0.769 1.091 -1.31 +0.20", "O10 1.329 -2.379 1.783 -1.30 +0.27", "O11 1.330 0.845 1.780 -1.30 +0.33", "Ga12 -1.455 3.804 -0.287 +1.91 +0.50", "Ga13 1.520 2.311 0.359 +2.00 +0.40", "Ga14 1.482 -3.869 0.351 +2.00 +0.19", "Ga15 -1.509 -2.339 -0.308 +1.92 +0.51", "Ga16 3.236 -2.310 2.457 +2.00 +0.23", "O17 0.373 -0.771 -2.826 -1.30 +0.48", "Ga18 -1.519 -0.805 -3.248 +2.00 +0.49"]}, "references": {"Ge_Ga(+1)": "One Ge lies on a 4-fold site of Ga, with 4 O at 1.76 to 1.78 Å. The site of Ga that holds Ge is of kind 1 of 2, which has 4 O at 1.84 to 1.87 Å in the perfect crystal.", "In_Ga(0)": "One In lies on a 6-fold site of Ga, with 6 O at 2.07 to 2.20 Å. The site of Ga that holds In is of kind 2 of 2, which has 6 O at 1.94 to 2.07 Å in the perfect crystal."}, "primitive_cell_Å": ["0.0000 3.0398 0.0000", "-1.3888 0.0000 5.6410", "6.1283 -1.5199 0.0022"], "supercell_matrix": [[-2, -2, -1], [-4, 1, 0], [1, -1, -2]], "nearest_image_Å": 12.6}, "run_times": ["r²SCAN relaxation in VASP, with core levels and a triplet's single point, 3 runs (170 atoms): 1,558 to 1,787 s each on 16 vCPUs (AMD EPYC, Intel Xeon).", "r²SCAN relaxation of the perfect cell in VASP, with core levels (170 atoms): 1,010 s on 16 vCPUs (AMD EPYC).", "r²SCAN single point in VASP, and its Bader charges in critic2, 4 runs (170 atoms): 582 to 688 s each on 16 vCPUs (AMD EPYC).", "r²SCAN single points without a core hole and with each, in VASP, from a semilocal warm-up, 4 runs (170 atoms): 808 to 3,403 s each on 16 vCPUs (AMD EPYC).", "HSE06 single point without a core hole, in VASP, from a semilocal warm-up, 4 runs (170 atoms): 2,408 to 2,979 s each on 16 vCPUs (AMD EPYC, Intel Xeon).", "HSE06 single point with a core hole, in VASP, from a semilocal warm-up, 8 runs (170 atoms): 2,401 to 3,706 s each on 16 vCPUs (AMD EPYC, Intel Xeon).", "PBEsol single points without a core hole and with each, in VASP, from a semilocal warm-up, 4 runs (170 atoms): 600 to 1,607 s each on 16 vCPUs (AMD EPYC, Intel Xeon).", "PBEsol single point without a core hole, in VASP, from a semilocal warm-up (170 atoms): 371 s on 16 vCPUs (AMD EPYC)."]}